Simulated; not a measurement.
{"formula": "Cs3KTl2H6", "space_group": "P-3m1", "property": "band gap under pressure", "method": {"name": "r²SCAN+rVV10, from cells of slightly less and more volume with the shape and atoms relaxed, at 0 K", "program": "dft", "known_error": "In our tests of r²SCAN on nine mostly stiff crystals without moments, the gap's dE/d ln V was on average 1.0 eV from the measured one and its dE/dP 7 meV per GPa, though a soft crystal's error per GPa can be many times that."}, "notes": ["The slopes leave out spin–orbit coupling, which can change them.", "The remaining notes are on the crystal's structure and ground state.", "The gap in r²SCAN+rVV10 is typically 20 to 30% too narrow, by our tests."], "structure": {"cell": {"a": 6.472, "c": 8.128}, "sites": [["Cs", "1a", 0, 0, 0], ["Cs", "2d", "1/3", "2/3", 0.3327], ["K", "1b", 0, 0, 0.5], ["Tl", "2d", "1/3", "2/3", 0.841], ["H", "6i", 0.1886, 0.8114, 0.6925]], "relaxed_in": "r²SCAN+rVV10", "starting_structure": "a calculated one from the Alexandria database"}, "values": {"gap_slope_with_pressure_meV_per_GPa": -128, "gap_slope_with_log_volume_eV": 1.97, "least_direct_gap_slope_with_log_volume_eV": 1.14, "hydrostatic_bulk_modulus_GPa": 15.4}, "ground_state": {"method": "r²SCAN+rVV10", "program": "dft", "energy_above_hull_meV_per_atom": 0, "band_gap_eV": 1.78, "band_gap_with_spin_orbit_eV": 1.76, "magnetic_order": "none"}, "notes_on_the_results": {"notes": ["With 2% less and more volume (steps of 0.02 in ln V), and the shape and atoms relaxed, the pressure changes by +0.32 and −0.29 GPa, which is a bulk modulus of 15.4 GPa. Each 1% of volume changes a by 0.32% and c by 0.37%.", "The r²SCAN+rVV10 gap changes by −41 meV when squeezed and by +38 meV when stretched, so dE/d ln V is 1.97 eV and dE/dP is −128.0 meV per GPa.", "The least direct gap changes by −24 meV when squeezed and by +22 meV when stretched, so its dE/d ln V is 1.14 eV and its dE/dP is −74.3 meV per GPa."]}, "run_times": {"this_property": ["r²SCAN+rVV10 relaxation in a fixed cell, 5 runs (12 atoms, 144 k-points): from 4 s (1 step) to 14 s (4 steps) on 16 vCPUs, summing to 49 s.", "r²SCAN+rVV10 single point with band energies, 3 runs (12 atoms, 36 k-points, bands at 37 k-points): 14 s each on 4 vCPUs (Intel Xeon), summing to 42 s.", "Together these used 16 vCPU-minutes."]}}